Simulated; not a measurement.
{"subject": "Segregation of Y to the coincidence interface of Cu(111) with bcc Ta(110)", "series": ["Guests at the coincidence interface of Cu(111) with bcc Ta(110), in which the guest changes", "Y at the interfaces of Cu (fcc), in which the other material or the faces that meet changes"], "method": "Plane-wave PAW r²SCAN, at a cutoff of 450 eV, with no spin–orbit coupling, zero-point energy or entropy. The periodic cell has 138 sites and one guest for every 0.78 nm² of the interface, 8.8 Å from its images. Its size is fixed, and its second interface, whose atoms are held, is 14.7 Å away across the Cu. The learned potential PET-MAD proposed forms at the interface from 43 starts. r²SCAN relaxed 8 of those forms, mostly the likeliest to be lowest. The perfect crystal, in a cell of 108 sites, was searched likewise. The starts had the guest both on sites and in holes, and an atom that it replaces goes to the perfect crystal. A guest beside a vacancy wasn't tried, and a large one may lie lower there. Nor was it tried on the sites of the Ta or inside that, where it may lie lower. Relaxations ran to 0.015 eV/Å, looser than the program's default, on 5 k-points with a Gaussian smearing of 0.25 eV. Each energy is a single point on 31 k-points, at a smearing of 0.15 eV, with a search for lower electronic states, extrapolated to no smearing. In those the program solves a few k-points and interpolates to the rest, which isn't its default, and the search's trials take a coarser mesh. The other cells' meshes are about as dense. The other methods are such single points on r²SCAN's lowest structures, scaled to their own volume of Cu: PBEsol (360 eV, lengths × 0.9964) and RPBE (360 eV, lengths × 1.0269). Neighbours are an element's atoms up to 1.25 times as far as its nearest. A segregation energy is a form's energy less that of the guest's lowest form in the perfect crystal, so a negative one means that the interface binds it. Whether the guest would dissolve or precipitate isn't tested.", "known_errors": "In our tests on 6 cases at interfaces, twice the area moved the lowest segregation energy by 0.04 eV on average (8% of the mean size, and at most 0.11 eV), and the change in the work of separation by 0.07 eV on average (8% of the mean size, and at most 0.18 eV). Harder searches on other potentials found a form over 0.05 eV lower, in the bulk or at the interface, in none of 20 random cases, and on the faces in 4 of 20. None of those tests had a compound wire or SiO2. ", "lab_check": "Too few measurements could be compared to pass or fail our segregation energies at interfaces. Against the only one, a loosely measured enthalpy at Al's interface with Al₂O₃, r²SCAN bound the guest too weakly, by 57% of the measured size.", "clean_interface": {"method": "r²SCAN", "surface_cells_of_wire_and_partner": [14, 10], "angle_between_their_shortest_lattice_vectors_deg": 10.2, "wire_strain_percent": 0, "partner_principal_strains_percent": [3.1, -2.7], "wire_thickness_A": 14.7, "partner_thickness_A": 9.2, "wire_atoms_in_a_full_layer": 14, "wire_atoms_added_at_the_interface": 0, "wires_outer_layers": [{"atoms": 14, "spacing_from_the_partners_first_layer_A": 2.31}], "pairs_across_the_interface": {"Cu-Ta": {"shortest_A": 2.53, "within_3.62_A": {"pairs_per_nm2": 58.1, "mean_A": 2.99}}}, "work_of_separation_J_m2": 3.49, "work_of_parting_one_layer_within_the_wire_J_m2": 3.08, "found_by": "learned potentials' searches over translations and the number of the wire's atoms, with the lowest forms relaxed in r²SCAN. The orientation and termination were chosen, and the interface was kept sharp."}, "in_the_perfect_crystal": [{"form": "in place of Cu", "r²SCAN": {"site_without_the_guest": {"neighbours": "12 Cu at a mean 2.53 Å", "Voronoi_volume_A3": 11.4}, "guest_to_neighbours_A": {"Cu": [2.68, 2.68, 2.68, 2.68, 2.68, 2.68, 2.68, 2.68, 2.68, 2.68, 2.68, 2.68]}, "guest_Voronoi_volume_A3": 13.6, "largest_move_of_the_host_A": 0.15, "guest_Bader_charge_e": 1.51}}], "at_the_interface": [{"form": "in place of Cu, 3.1 Å from the plane", "such_places_per_nm2": 1.29, "r²SCAN": {"site_without_the_guest": {"neighbours": "12 Cu at a mean 2.56 Å", "Voronoi_volume_A3": 11.8}, "guest_to_neighbours_A": {"Cu": [2.66, 2.66, 2.68, 2.68, 2.69, 2.69, 2.69, 2.76, 2.78, 2.81, 2.82, 2.86]}, "guest_Voronoi_volume_A3": 14.3, "largest_move_of_the_host_A": 0.31, "guest_Bader_charge_e": 1.54, "segregation_energy_eV": -0.52}}, {"form": "in place of Cu, 3.2 Å from the plane", "such_places_per_nm2": 1.29, "r²SCAN": {"site_without_the_guest": {"neighbours": "12 Cu at a mean 2.56 Å", "Voronoi_volume_A3": 11.8}, "guest_to_neighbours_A": {"Cu": [2.67, 2.68, 2.68, 2.68, 2.68, 2.69, 2.69, 2.74, 2.78, 2.8, 2.82, 2.85]}, "guest_Voronoi_volume_A3": 14.3, "largest_move_of_the_host_A": 0.43, "guest_Bader_charge_e": 1.55, "segregation_energy_eV": -0.51}}, {"form": "in place of Cu, 3.2 Å from the plane", "such_places_per_nm2": 1.29, "r²SCAN": {"site_without_the_guest": {"neighbours": "12 Cu at a mean 2.54 Å", "Voronoi_volume_A3": 11.6}, "guest_to_neighbours_A": {"Cu": [2.65, 2.65, 2.66, 2.67, 2.69, 2.69, 2.7, 2.74, 2.79, 2.8, 2.81, 2.83, 3.3]}, "guest_Voronoi_volume_A3": 14.2, "largest_move_of_the_host_A": 0.47, "guest_Bader_charge_e": 1.53, "segregation_energy_eV": -0.36}}, {"form": "in place of Cu, 3.2 Å from the plane", "such_places_per_nm2": 1.29, "r²SCAN": {"site_without_the_guest": {"neighbours": "12 Cu at a mean 2.55 Å", "Voronoi_volume_A3": 11.6}, "guest_to_neighbours_A": {"Cu": [2.66, 2.67, 2.67, 2.68, 2.69, 2.69, 2.7, 2.71, 2.78, 2.8, 2.81, 2.81, 3.29]}, "guest_Voronoi_volume_A3": 14.2, "largest_move_of_the_host_A": 0.56, "guest_Bader_charge_e": 1.54, "segregation_energy_eV": -0.33}}, {"form": "in place of Cu, 3.2 Å from the plane", "such_places_per_nm2": 1.29, "r²SCAN": {"site_without_the_guest": {"neighbours": "12 Cu at a mean 2.54 Å", "Voronoi_volume_A3": 11.6}, "guest_to_neighbours_A": {"Cu": [2.65, 2.66, 2.67, 2.67, 2.67, 2.7, 2.72, 2.73, 2.75, 2.75, 2.79, 2.79, 3.28]}, "guest_Voronoi_volume_A3": 14.1, "largest_move_of_the_host_A": 0.34, "guest_Bader_charge_e": 1.53, "segregation_energy_eV": -0.28}}, {"form": "in place of Cu, 3.2 Å from the plane", "such_places_per_nm2": 1.29, "r²SCAN": {"site_without_the_guest": {"neighbours": "12 Cu at a mean 2.54 Å", "Voronoi_volume_A3": 11.6}, "guest_to_neighbours_A": {"Cu": [2.64, 2.68, 2.68, 2.68, 2.69, 2.69, 2.7, 2.74, 2.74, 2.75, 2.76, 2.78]}, "guest_Voronoi_volume_A3": 14.0, "largest_move_of_the_host_A": 0.3, "guest_Bader_charge_e": 1.53, "segregation_energy_eV": -0.25}}, {"form": "in place of Cu, 1.0 Å from the plane (the roomiest site)", "such_places_per_nm2": 1.29, "r²SCAN": {"site_without_the_guest": {"neighbours": "9 Cu at a mean 2.60 Å and 4 Ta at a mean 2.98 Å", "Voronoi_volume_A3": 13.2}, "guest_to_neighbours_A": {"Cu": [2.62, 2.67, 2.67, 2.7, 2.71, 2.73, 2.74, 2.79, 2.81], "Ta": [2.9, 3.28, 3.34, 3.36]}, "guest_Voronoi_volume_A3": 15.5, "largest_move_of_the_host_A": 0.37, "guest_Bader_charge_e": 1.47, "segregation_energy_eV": -0.07}}, {"form": "in place of Cu, 3.4 Å from the plane (the tightest site)", "such_places_per_nm2": 1.29, "r²SCAN": {"site_without_the_guest": {"neighbours": "12 Cu at a mean 2.52 Å", "Voronoi_volume_A3": 11.2}, "guest_to_neighbours_A": {"Cu": [2.65, 2.66, 2.66, 2.66, 2.66, 2.67, 2.67, 2.67, 2.67, 2.68, 2.68, 2.72]}, "guest_Voronoi_volume_A3": 13.5, "largest_move_of_the_host_A": 0.41, "guest_Bader_charge_e": 1.49, "segregation_energy_eV": 0.18}}], "lowest_form": {"segregation_energy_eV": {"r²SCAN": -0.52, "PBEsol": -0.53, "RPBE": -0.64}, "agreement": "The methods agree on the sign. In r²SCAN, PBEsol and RPBE the interface binds the guest. They span 0.12 eV, or 19% of the largest."}, "cohesion": {"method": "The cell is parted between its two materials by 13 Å of vacuum, with a dipole correction, and relaxed. The change in the work of separation is the guest's energy on the faces less that in its lowest form at the interface (Rice and Wang's measure), so a positive one strengthens it and a negative one embrittles it. This is ideal brittle parting, with no plasticity, and it matters only as far as the guest gathers there. r²SCAN relaxed 3 of the potential's forms on the faces. The two materials stay joined at the cell's second interface.", "lab_check": "This sort missed its lab check, of the sign of a guest's effect on adhesion. With the guest in the lowest form that counted on either face, r²SCAN (in some cases r²SCAN+rVV10) had the right sign in 12 of 13 cases where it lowers a measured adhesion, and in 6 of 11 where it raises one (3 of 11 before we found values on oxides' faces unsound, and stopped counting them). With the guest kept on the wire's face those were 9 of 13 and 9 of 11. Most of the measurements are loose, and a bare face can be far more reactive than a real one.", "doubts": ["Some of these results are doubtful; see the notes after them."], "with_the_guest_on_the_face_of_the_wire": {"form": "in place of Cu, 0.9 Å beyond the outermost plane of the face of Cu", "r²SCAN": {"site_without_the_guest": {"neighbours": "9 Cu at a mean 2.52 Å"}, "guest_off_that_site_A": 0.92, "guest_to_neighbours_A": {"Cu": [2.76, 2.76, 2.77, 2.77, 2.77, 2.77, 3.22, 3.23, 3.24]}, "largest_move_of_the_host_A": 0.12, "guest_Bader_charge_e": 1.62, "change_in_work_function_eV": -0.94, "segregation_energy_eV": -1.71}, "change_in_work_of_separation_eV_per_guest": {"r²SCAN": -1.19, "PBEsol": -1.11, "RPBE": -0.48}, "at_this_coverage": {"r²SCAN": {"J_m2": -0.25, "percent_of_the_clean_work": -7.0}}, "agreement": "The methods agree on the sign. In r²SCAN, PBEsol and RPBE it lowers the work of separation of the interface. They span 0.71 eV, or 60% of the largest."}, "with_the_guest_on_the_face_of_the_other_material": {"form": "added, 2.4 Å beyond the outermost plane of the face of Ta", "r²SCAN": {"guest_to_neighbours_A": {"Ta": [2.96, 2.97, 3.28, 3.28]}, "largest_move_of_the_host_A": 0.07, "guest_Bader_charge_e": 1.08, "change_in_work_function_eV": -1.66, "segregation_energy_eV": -1.24}, "change_in_work_of_separation_eV_per_guest": {"r²SCAN": -0.72, "PBEsol": -0.5}, "at_this_coverage": {"r²SCAN": {"J_m2": -0.15, "percent_of_the_clean_work": -4.3}}}, "notes_on_the_results": {"doubts": ["The clean Cu parts more easily within itself, so this isn't where the joint would break, and its own atoms may also gain by staying on the other face."]}}, "structure": {"about": "The lowest form at the interface, relaxed in r²SCAN, in Å, from the guest outwards. The interface is normal to z.", "cell": [[7.585, 4.379, 0.0], [-2.528, 8.758, 0.0], [0.913, 1.747, 23.986]], "atoms": "Y 0.00 0.00 0.00; Cu -1.35 -2.28 -0.20; Cu 1.35 2.28 -0.29; Cu -0.26 1.44 2.24; Cu 1.38 -2.27 -0.34; Cu -1.34 2.29 -0.44; Cu 2.68 0.00 -0.22; Cu -2.68 0.00 -0.30; Cu -1.52 -0.91 2.12; Cu 1.63 -0.73 2.12; Cu -0.02 -1.48 -2.39; Cu 1.28 0.77 -2.39; Cu -1.30 0.76 -2.43; Cu 0.21 -2.78 1.85; Cu -2.58 1.52 1.65; Cu 2.53 1.50 1.88; Cu -2.52 -1.43 -2.32; Cu 2.51 -1.41 -2.38; Cu 0.02 2.92 -2.44; Cu 1.13 3.53 1.86; Cu -1.25 3.69 1.52; Ta 0.09 -0.82 4.20; Cu 0.00 -4.29 -0.39; Cu 2.67 -3.02 1.60; Cu 0.04 4.34 -0.45; Cu -3.91 -0.69 1.83; Cu -3.79 -2.18 -0.23; Cu -2.57 -3.07 1.90; Cu -3.80 2.25 -0.37; Cu 3.84 -2.19 -0.40; Cu 4.00 -0.88 1.77; Cu 3.79 0.77 -2.35; Cu -1.28 -3.62 -2.40; Cu 1.27 -3.63 -2.45; Cu -3.80 0.77 -2.40; Cu 2.54 2.96 -2.37; Cu -2.54 2.97 -2.46; Cu 1.23 -0.70 -4.42; Cu -1.29 -0.70 -4.43; Cu -0.01 1.50 -4.47; Ta 1.20 1.81 4.24; Ta -2.20 0.89 4.14; Cu -2.48 -4.41 -0.32; Cu 2.49 4.43 -0.31; Cu 2.51 1.51 -4.43; Cu -0.02 -2.90 -4.47; Ta 3.40 0.05 4.15; Ta 2.34 -2.58 4.10; Cu -2.55 1.53 -4.49; Cu -1.11 -5.03 1.78; Ta -0.95 -3.44 4.12; Ta -1.17 3.53 4.06; Ta -3.23 -1.72 4.19; Cu 1.28 5.15 -2.45; Cu -2.56 -2.88 -4.41; Cu 3.77 -0.68 -4.44; Cu -3.81 -0.68 -4.43; Cu 2.53 -2.87 -4.47; Cu 1.27 3.70 -4.49; Cu -1.26 3.70 -4.50; Ta 2.13 4.45 4.13; Cu -0.04 0.05 -6.49; Cu 2.57 5.79 1.77; Ta -4.45 2.69 4.09; Ta -0.53 1.36 6.45; Ta 1.75 -0.41 6.45; Ta -1.54 -1.27 6.47; Cu -2.53 -5.79 -2.44; Cu -1.27 -5.05 -4.49; Cu 2.48 0.04 -6.45; Cu -5.05 1.52 -4.50; Cu -1.30 -2.15 -6.46; Cu 1.24 -2.15 -6.49; Cu -2.56 0.08 -6.48; Cu 1.24 2.25 -6.53; Cu -1.28 2.27 -6.55; Ta 0.73 -3.04 6.39; Ta 2.76 2.23 6.48; Ta -3.82 0.48 6.43; Ta 0.48 3.99 6.39; Ta -2.80 3.10 6.38; Cu -3.84 -2.13 -6.45; Cu 3.78 -2.13 -6.53; Ta 4.03 -2.14 6.39; Cu -0.01 -4.33 -6.56; Cu -0.01 4.44 -6.56; Ta -2.54 -3.90 6.43; Cu -3.80 2.27 -6.59; Cu -2.56 -4.33 -6.49; Cu 2.52 4.46 -6.56; Cu -0.03 -1.45 -8.49; Cu 1.24 0.77 -8.53; Cu -1.30 0.82 -8.53; Ta 0.11 -0.84 8.77; Cu -2.59 -1.37 -8.44; Cu 2.47 -1.41 -8.53; Ta 1.12 1.79 8.77; Ta -2.16 0.90 8.75; Cu -0.03 2.99 -8.62; Cu -1.32 -3.62 -8.54; Ta 3.39 0.02 8.75; Ta 2.38 -2.60 8.70; Ta -0.90 -3.47 8.71; Cu 1.23 -3.58 -8.64; Cu 2.52 3.01 -8.59; Ta -1.16 3.53 8.70; Ta -3.17 -1.73 8.78; Cu -3.81 0.85 -8.67; Cu -2.56 3.02 -8.71; Cu -3.87 -3.59 -8.44; Ta 2.13 4.42 8.73; Ta -4.43 2.66 8.70; Cu 1.22 5.17 -8.64; Cu -1.29 -0.72 -10.41; Cu 0.04 1.42 -10.59; Cu 1.13 -0.72 -10.61; Cu -2.59 -5.78 -8.63; Cu 2.52 1.59 -10.61; Cu -2.66 -2.80 -10.40; Cu -0.22 -2.95 -10.71; Ta -0.53 1.37 11.07; Ta 1.78 -0.43 11.02; Cu -2.39 1.63 -10.80; Cu 3.62 -0.54 -10.56; Ta -1.50 -1.31 11.08; Cu 2.45 -2.74 -10.70; Cu -3.69 -0.56 -10.72; Cu 1.26 3.64 -10.71; Ta 0.76 -3.05 10.97; Cu -1.20 3.82 -10.78; Ta 2.76 2.20 11.05; Ta -3.83 0.45 11.01; Ta 0.48 4.00 11.00; Ta -2.81 3.08 10.97; Ta 4.04 -2.17 10.99; Ta -2.52 -3.95 11.02; Cu -1.50 -5.12 -10.79; Cu -5.19 1.45 -10.78"}, "run_times": ["relaxations with the learned potential PET-MAD, which propose the guest's sites, 3 runs (108 to 138 atoms): 93 to 541 s each on 16 vCPUs (AMD EPYC, Intel Xeon).", "r²SCAN relaxation, 16 runs (108 to 138 atoms): 94 to 1,899 s each on 8 vCPUs (AMD EPYC, Intel Xeon).", "r²SCAN single point, with a search for lower electronic states, in the DFT code, 10 runs (108 to 138 atoms): 354 to 3,936 s each on 16 vCPUs (AMD EPYC, AMD EPYC 9755, Intel Xeon).", "PBEsol stresses of the perfect crystal, for its lattice, in the DFT code (1 atoms): 4 s on 16 vCPUs (AMD EPYC).", "PBEsol single point, with a search for lower electronic states, in the DFT code, 2 runs (108 atoms): 319 to 397 s each on 8 vCPUs (AMD EPYC, Intel Xeon).", "RPBE stresses of the perfect crystal, for its lattice, in the DFT code (1 atoms): 5 s on 16 vCPUs (AMD EPYC).", "RPBE single point, with a search for lower electronic states, in the DFT code, 2 runs (108 atoms): 466 to 495 s each on 8 vCPUs (AMD EPYC, Intel Xeon).", "r²SCAN single point, with a search for lower electronic states, in the DFT code (138 atoms): 59 s on one H200.", "PBEsol single point, with a search for lower electronic states, in the DFT code (138 atoms): 778 s on 16 vCPUs (Intel Xeon).", "PBEsol single point, with a search for lower electronic states, in the DFT code, 5 runs (138 to 139 atoms): 29 to 40 s each on one H100.", "RPBE single point, with a search for lower electronic states, in the DFT code (138 atoms): 656 s on 16 vCPUs (AMD EPYC).", "RPBE single point, with a search for lower electronic states, in the DFT code, 4 runs (138 to 139 atoms): 28 to 42 s each on one H100.", "r²SCAN relaxation (138 atoms): 17 s on one H200.", "r²SCAN relaxation, 5 runs (138 to 139 atoms): 14 to 24 s each on one H100.", "r²SCAN single point, with a search for lower electronic states, in the DFT code, 4 runs (138 to 139 atoms): 86 to 97 s each on one H100.", "RPBE single point, with a search for lower electronic states, in the DFT code (138 atoms): 44 s on one H200."]}